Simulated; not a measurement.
{"formula": "Hf5NbN6", "space_group": "C2/m", "property": "plasma frequency and Fermi velocity", "method": {"name": "r²SCAN", "program": "The DFT code and BoltzTraP2 26.3.1", "known_error": "In our tests on 28 metals, its plasma frequencies missed the measured ones by 13% in the median and were mostly too high, most of all in the magnets Fe and FeSn, at 1.7 and 2.6 times the measured."}, "notes": ["BoltzTraP2 interpolated the bands from 476 irreducible k-points. The sums over the Fermi surface are at 300 K, without spin–orbit coupling. The plasma frequency is Drude's, unscreened. All electrons are taken to have one mean free path λ, which isn't calculated. Correlations that make electrons heavier are left out."], "structure": {"cell": {"a": 5.534, "b": 9.577, "c": 5.505, "beta": 109.23}, "sites": [["Hf", "2a", 0, 0, 0], ["Hf", "4g", 0, 0.3389, 0], ["Hf", "4h", 0, 0.166, 0.5], ["Nb", "2d", 0, 0.5, 0.5], ["N", "4i", 0.2411, 0, 0.7525], ["N", "8j", 0.2429, 0.1721, 0.244]], "relaxed_in": "r²SCAN", "starting_structure": "a calculated one from the Alexandria database"}, "values": {"plasma_frequency_eV": 5.59, "rms_fermi_velocity_1e5_m_per_s": 7.27, "resistivity_times_mean_free_path_1e-16_ohm_m2": 12.3, "lowest_plasma_frequency_eV": 5.28, "highest_plasma_frequency_eV": 6.17, "resistivity_times_mean_free_path_along_best_axis_1e-16_ohm_m2": 10.8, "resistivity_times_mean_free_path_along_worst_axis_1e-16_ohm_m2": 13.5}, "ground_state": {"method": "r²SCAN", "program": "dft", "energy_above_hull_meV_per_atom": 43, "magnetic_order": "none"}, "notes_on_the_results": {"notes": ["The plasma frequency is 6.17 eV at 4° from [10−1], 5.29 at 4° from [101] and 5.28 along b, with a root mean square of 5.59. On their own k-mesh, these sums have 0.26 states per eV and atom at the Fermi level.", "The resistivity times λ is 10.8 × 10⁻¹⁶ Ω m² at 3° from [10−1], 13.1 along b and 13.5 at 4° from [101], with a harmonic mean of 12.3."]}, "run_times": {"this_property": ["r²SCAN single point with band energies, 3 runs (12 atoms, 288 k-points): from 13 s (bands at 165 k-points) to 24 s (bands at 476 k-points) on 16 vCPUs (AMD EPYC), summing to 58 s.", "BoltzTraP2, band interpolation and Boltzmann transport, 2 runs (12 atoms): 10 s (5 bands, 165 irreducible k-points) and 10 s (6 bands, 476 irreducible k-points) on 4 vCPUs (AMD EPYC).", "Together these used 17 vCPU-minutes."]}}